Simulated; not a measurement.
{"formula": "PbGd2I2", "space_group": "P-3m1", "property": "electric field gradients and quadrupole couplings", "method": {"name": "r²SCAN+rVV10", "program": "dft", "known_error": "In our tests on 74 crystals, none a known magnet or with a U, 83 quadrupole couplings lay typically 10% from the measured ones, but small ones can be far off, and in four salts with nearly degenerate d orbitals Fe's Mössbauer splittings were mostly 1.6 to 3 times too large."}, "notes": ["The gradients are for atoms at rest. Vzz is the tensor's principal value of largest size. A coupling is the size of eQVzz/h, for the isotope's tabulated quadrupole moment Q (Stone, IAEA, INDC(NDS)-0833, 2021).", "Spin–orbit coupling is left out, which can move the gradients at and beside Pb, Gd and I. In our tests it moved some heavy elements' by next to nothing, and Bi's in Bi₂Se₃ by over half.", "The gradient at Gd is less sure than the known error says: in our tests on three metals, Gd's was 0.4 to 1.6 times the measured one.", "We haven't compared a gradient at Pb with measurement, so the known error doesn't cover it.", "The gradients are those of the magnetic state, whose order, uneven filling of the orbitals or slight distortion can give a site a gradient or an asymmetry that the structure's symmetry forbids. Where it makes a site's atoms differ, the largest is given. An NQR line leaves out the hyperfine field of that order, which would split it.", "The remaining notes are on the crystal's structure and ground state.", "Without spin–orbit coupling, the gap in r²SCAN+rVV10 of a compound of Pb, Bi or Po can be far wider than the real one, as it is in PbTe and Bi₂Te₃.", "With spin–orbit coupling a gap in r²SCAN+rVV10 is usually too narrow, so it needn't be nearer the real one than the gap without.", "r²SCAN+rVV10 can choose the wrong magnetic order, or give one to a crystal that really has none."], "values": {"sites": {"Pb": {"Vzz_1e21_V_per_m2": -0.47, "asymmetry": 0.0}, "Gd": {"Vzz_1e21_V_per_m2": 0.62, "asymmetry": 0.0, "isotope": "155Gd", "quadrupole_coupling_size_MHz": 19.2, "highest_NQR_line_MHz": 9.58}, "I": {"Vzz_1e21_V_per_m2": -2.8, "asymmetry": 0.0, "Vzz_axis": "along c", "isotope": "127I", "quadrupole_coupling_size_MHz": 46.6, "highest_NQR_line_MHz": 14.0}}}, "structure": {"cell": {"a": 4.425, "c": 10.723}, "sites": [["Pb", "1a", 0, 0, 0], ["Gd", "2d", "1/3", "2/3", 0.1612], ["I", "2d", "1/3", "2/3", 0.6595]], "relaxed_in": "r²SCAN+rVV10", "starting_structure": "a calculated one from the Alexandria database"}, "ground_state": {"method": "r²SCAN+rVV10", "program": "dft", "energy_above_hull_meV_per_atom": 0, "magnetic_order": "antiferromagnetic"}, "notes_on_the_results": {"notes": ["By Löwdin's projections, I's p orbital along the axis of Vzz holds 1.77 electrons, and the two across it 1.76 each on average. These counts move charge from anions to cations, so they compare only between sites with like neighbours, and to about 0.03 electron. In our tests an imbalance of under 0.2 electron followed the gradient poorly."]}, "run_times": {"this_property": ["r²SCAN+rVV10 single point with electric field gradients (5 atoms, 243 k-points, spin-polarised): 81 s on 4 vCPUs (AMD EPYC).", "r²SCAN+rVV10 single point (5 atoms, 243 k-points, spin-polarised): 83 s on 4 vCPUs (AMD EPYC).", "Together these used 11 vCPU-minutes."]}}